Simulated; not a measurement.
{"formula": "Al2O3", "space_group": "R-3c", "property": "point defect", "of": {"defect": "P on Al's site"}, "method": {"name": "DD-RSH-CAM supercell at one k-point, with the atoms relaxed from where r²SCAN left them after a search in PBEsol, and corrected for its size, with r²SCAN's changes of energy in a larger supercell of 190 atoms", "program": "VASP 6.6.1, with our DFT code for the band gap and the permittivities, and pydefect 0.10.1 for the correction", "known_error": "This sort of defect wasn't checked systematically, but donors' levels deeper than 0.1 eV were 0.4 eV from measured ones on average, and anion vacancies' 0.2 eV; those tests had no larger supercell and no relaxation in the hybrid. This method failed a later check on impurities of many sorts, though it would have passed without the cases in Ge. It missed 6 of 24 measured levels, and we allowed at most a fifth. With each missed one put at a band edge, it was off by 19% of the gap on average, and a guess of mid-gap by 28%. That leaves out 82 more, which it hadn't settled or hadn't been run for. Of the 17 in hosts other than Ge it missed 3, and was off by 14%, against that guess's 25%."}, "notes": ["Charges from +2 to −4 were calculated, in a supercell of 80 atoms whose images lie 9.5 Å apart. There, at one mean-value k-point, away from Γ, VASP relaxed 35 defect structures with PBEsol, and then, with r²SCAN, the best at each charge that the defect held. A relaxation stops, often at its first step in the second functional, once it is predicted to gain under 4 meV more in the first or 8 meV in the second, and that gain is counted. One that runs out of steps may have up to 50 meV left. The size correction (after Kumagai and Oba) uses a static permittivity of 9.3 to 11.3 by axis.", "Only the nearest neighbours are listed, so longer bonds may be left out.", "The remaining notes are on the crystal's structure and ground state.", "The gap in r²SCAN is typically 20 to 30% too narrow, by our tests."], "caution": "Some of these results are doubtful; see the notes after them.", "values": {"host_band_gap_eV": 10.05, "stable_charges": [2, 0, -2, -3, -4], "further_charges_may_be_stable": true, "transition_levels": [{"charges": "+2/0", "above_valence_band_eV": 6.15, "below_conduction_band_eV": 3.9}, {"charges": "0/-2", "above_valence_band_eV": 7.56, "below_conduction_band_eV": 2.49}, {"charges": "-2/-3", "above_valence_band_eV": 8.36, "below_conduction_band_eV": 1.7}, {"charges": "-3/-4", "above_valence_band_eV": 8.46, "below_conduction_band_eV": 1.6}]}, "structure": {"cell": {"a": 4.759, "c": 12.995}, "sites": [["Al", "12c", 0, 0, 0.1481], ["O", "18e", 0.3064, 0, 0.25]], "relaxed_in": "r²SCAN", "starting_structure": "a measured one from the Crystallography Open Database"}, "ground_state": {"method": "r²SCAN", "program": "our DFT code", "energy_above_hull_meV_per_atom": 0, "magnetic_order": "none"}, "notes_on_the_results": {"notes": ["VASP then relaxed the perfect cell and seven of the defect's structures in DD-RSH-CAM, on the same lattice. The perfect cell's atoms hardly moved. The valence-band top is the perfect cell's highest level, moved by r²SCAN's step from its k-point to the true top. The gap of 10.05 eV is DD-RSH-CAM's by our DFT code on r²SCAN's structure, less the 0.01 eV by which relaxing narrowed it at the cell's k-point. DD-RSH-CAM's share of exact exchange falls from 100% at short range to 33% at long range, which is the inverse of the crystal's electronic permittivity, and is half way between at 0.3 Å.", "With r²SCAN, VASP also relaxed the states that are stable or nearly so in a larger supercell, of 190 atoms whose images lie 12.7 Å apart, and corrected them likewise. That changed their energies by −0.04 eV at +2, +0.02 eV at +1, −0.02 eV at 0, −0.07 eV at −1, −0.17 eV at −2, −0.24 eV at −3 and −0.37 eV at −4. DD-RSH-CAM wasn't run in that cell, and its energies at those charges are given the same changes. A still larger cell might move a level by up to as much again, either way.", "As the Fermi level rises through the gap, the defect's charge goes from +2 to 0, then −2, then −3, then −4. (+2/0) lies 6.15 eV above the valence-band top and 3.90 eV below the conduction-band bottom. It takes more than one electron at once (negative U), and there the charge +1 lies 0.34 eV higher. (0/−2) lies 7.56 eV above the valence-band top and 2.49 eV below the conduction-band bottom. It takes more than one electron at once, but there the charge −1 lies 0.05 eV higher, so near that a negative U isn't shown. (−2/−3) lies 8.36 eV above the valence-band top and 1.70 eV below the conduction-band bottom. (−3/−4) lies 8.46 eV above the valence-band top and 1.60 eV below the conduction-band bottom.", "Counting from the valence-band top, the study from r²SCAN's energies, in HSE06's gap of 8.1 eV, has (+2/0) at 4.75 eV; (0/−1) at 6.06 eV; (−1/−2) at 6.41 eV; (−2/−4) at 7.38 eV. That puts (+2/0) 3.34 eV, (0/−1) 2.04 eV, (−1/−2) 1.68 eV and (−2/−4) 0.72 eV below HSE06's conduction-band bottom.", "At a charge of +2, it has 6 O at 1.67 to 1.78 Å, where Al had 6 O at 1.86 to 1.97 Å. At a charge of 0, it has 3 O at 1.67 Å, where Al had 6 O at 1.86 to 1.97 Å (of which 3 O are now 2.47 Å away), and lies 0.3 Å off the site. At a charge of −2, it has 3 O at 1.92 Å, where Al had 6 O at 1.86 to 1.97 Å (of which 3 O are now 2.84 Å away), and lies 0.9 Å off the site. At a charge of −3, with one unpaired electron and 56% of the atoms' spin on one P, it has 2 O at 1.84 to 1.90 Å, where Al had 6 O at 1.86 to 1.97 Å (of which 4 O are now 2.39 to 2.86 Å away), and lies 0.8 Å off the site, and one Al atom has moved 0.9 Å towards the defect's site. At a charge of −4, it has 2 O at 1.74 to 2.04 Å, where Al had 6 O at 1.86 to 1.97 Å (of which 4 O are now 2.60 to 3.02 Å away), and lies 1.0 Å off the site, and one Al atom has moved 1.0 Å towards the defect's site.", "The defect's own relaxation in DD-RSH-CAM gained 0.06 eV at +2, 0.07 eV at +1, 0.12 eV at 0, 0.03 eV at −1, 0.03 eV at −2, 0.11 eV at −3 and 0.10 eV at −4.", "The following capture's numbers are only for information, and aren't settled, since one of its two states isn't counted as stable. At a charge of 0 the defect can capture a hole from the valence-band top, which frees 5.81 eV. The atoms then move, by 1.6 amu^½ Å in mass-weighted distance, and give 1.80 eV to phonons, so the emission peaks at 4.01 eV. Of that relaxation, 0.53 eV is the correction for the cell's size, mostly for the ions' polarisation beyond it. The motion and its forces are only those within the cell. By the forces that set off that motion, the phonons' mean energy is 88 meV, and so the Huang–Rhys factor is 20. That makes the band 0.94 eV wide at half its height in the cold, and 0.97 eV at 300 K. The two states' parabolas cross 2.2 eV up, which is the classical barrier to capture without light. Any error in DD-RSH-CAM's gap passes into these energies. This capture is at the level (+1/0), 5.81 eV above the valence-band top and 4.24 eV below the conduction-band bottom. That isn't among the levels above, since the state at a charge of +1 misses being stable by 0.34 eV where it comes nearest. In that state, with one unpaired electron and 49% of the atoms' spin on one P, it has 3 O at 1.59 Å, where Al had 6 O at 1.86 to 1.97 Å (of which 3 O are now 2.30 Å away), and lies 0.3 Å off the site.", "The charge −3 is stable by only 0.05 eV, which is within this method's error, so it may not be stable at all. In our tests on nine oxides of Zn, Cd or main-group metals, DD-RSH-CAM's gap was always wider than the measured one, by 0.7 eV on average. So this gap may be too wide, and levels may lie nearer one edge or both than is given.", "The functionals r²SCAN, HSE06 and DD-RSH-CAM agree that this defect can turn positive (a donor level) or negative (an acceptor level), but not on its charges: in r²SCAN and HSE06 it is stable at a charge of +2, 0, −1, −2 and −4; in DD-RSH-CAM at +2, 0, −2, −3 and −4. A level counts here however deep it is, and needn't dope the crystal. Further charges may be stable in r²SCAN and DD-RSH-CAM. Of the levels that can be compared, (+2/0) differs most: r²SCAN, HSE06 and DD-RSH-CAM put it 59%, 59% and 61% of the way up their gaps, and differ by 2% of the gap. These results aren't independent: each hybrid starts from r²SCAN's structures and spins and tries no other charge, and r²SCAN takes HSE06's band edges.", "Across a series of dopants on Al's site in this crystal, r²SCAN, HSE06 and DD-RSH-CAM agree on the trend of the levels that all three give as values. Among 5 dopants, 13 pairs of those levels have the same charges and lie at least 5% of the gap apart in some functional, and all three put 13 of these pairs in the same order. That leaves out any level that one of them doesn't settle, on which they may agree less. On whether a dopant can turn positive, negative, both or neither anywhere in the gap, they agree for 6 of the 6 whose stable charges all three give."]}, "run_times": {"this_property": ["Our DFT code, r²SCAN DFPT permittivity and Born charges with their ground state (10 atoms, 100 k-points, further k-points of its own for the field's response): 6 s on 4 vCPUs (AMD EPYC 9R45).", "Our DFT code, RPA@r²SCAN dielectric matrix at one q-point with its ground state (10 atoms, 9 k-points, 763 empty bands, 150 eV screening cutoff): 12 s on 4 vCPUs (Intel Xeon).", "Our DFT code, DD-RSH-CAM single point (10 atoms, 4×4×4 k-mesh): 7 s on 16 vCPUs (AMD EPYC).", "Our DFT code, DD-RSH-CAM's screened stand-in single point with band energies (10 atoms, 4×4×4 k-mesh, bands at 1 k-point): 6 s on 16 vCPUs (AMD EPYC).", "Our DFT code, r²SCAN single point (10 atoms, 100 k-points): 6 s on 4 vCPUs (Intel Xeon).", "Our DFT code, HSE06 single point with band energies (10 atoms, 4×4×4 k-mesh, bands at 1 k-point): 9 s on 16 vCPUs (AMD EPYC).", "Our DFT code, r²SCAN single point with band energies (10 atoms, 6×6×6 k-mesh, bands at 4 k-points): 5 s on 4 vCPUs (Intel Xeon).", "Our DFT code, r²SCAN DFPT Γ-point phonons, permittivity and Born charges with their ground state (10 atoms, 100 k-points, further k-points of its own for the field's response): 9 s on 16 vCPUs (AMD EPYC).", "pydefect, finite-size charge corrections, 48 runs: 2 to 4 s each on 4 vCPUs (AMD EPYC), summing to 2.4 min.", "Its runs, timed or not, include those on the perfect crystal, and the semilocal search for the defect's structures."]}}